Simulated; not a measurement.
{"step": "NH3* → NH2* + H*", "covered_by": "CH2CHCH2*, 3 in the cell, or 2.9 a nm²", "face": "Ir(111)", "about": "Part of a network of reactions for the thermal atomic layer deposition of Ir on itself. The slab was cut from the crystal at rev-vdW-DF2's lattice (a = 3.859 Å), and is 11.1 Å thick, with its lowest 67% of atoms held. In rev-vdW-DF2's tests of this slab with Cl, CO and an adatom, a finer k-mesh than the energies' moved an energy of adsorption by up to 0.02 eV (1.0%), a wider cell (where the site was the same) by 0.05 eV (2.3%), and more held layers by 0.06 eV (2.9%), where the percentages are of those energies' mean size.", "method": "Plane-wave PAW DFT in our DFT code. rev-vdW-DF2 made the structures and vibrations, from starts that learned potentials proposed, and r²SCAN+rVV10, optB88-vdW and RPBE are single points on those structures. optB88-vdW is close kin to rev-vdW-DF2, so their agreement shows little. RPBE has no dispersion, so it binds large fragments too weakly, to the slab and to each other. A star marks what is adsorbed. Energies are electronic, with no zero-point energy unless they say so. PET-MAD ran with D3 dispersion. The slab is Ir96, with its lowest 64 atoms held, in a cell of 1.03 nm² by 27.5 Å, with a dipole correction. Its k-mesh is 2×2 shifted for structures and 3×3 shifted for energies, which are extrapolated from a Gaussian smearing of 0.2 eV. Each energy had a search for lower electronic states. rev-vdW-DF2's also tested for a magnet, and the other methods have spin only where it found one. In a bond or a structure the slab's atoms are marked (s) and the layer's (l), and z is from the slab's highest atom under the layer alone. Atoms count as bonded within 1.22 times the sum of their covalent radii plus 0.1 Å, and hollows of different stacking aren't told apart. Wavenumbers are with the slab held still, so by the reduced mass the stretch of a bond to one of its atoms is too low, by up to about half where that atom is much the lighter. The layer is held still too, so the stretch of a heavy atom's bond to one of its light atoms can be several times too low. The layer's copies are spectators, and whatever the equation names is added to them. Every structure has that same count, which stay whole on the slab but are arranged anew, and its energy is taken against the layer alone, as its own search arranged it, which needn't be the lowest way. What is added can squeeze the spectators into the rest of a small cell, which can cost more than on a wide face at this coverage. Only a metal atom that is added, bare or in a complex, may bond to spectators, and not if one of its ligands is their like. Any other bond to one counts as another species, and so as another step. Whether such a layer would form, or last at a process's temperature, isn't tested here. Each reactant and product is at its lowest found, in a cell of its own with the whole layer.", "the_layer_alone_in_rev-vdW-DF2": {"copies_by_their_bonds": {"C to 1 Ir (×3)": 3}}, "search": "The learned potential PET-MAD began 18 scans and 40 guesses with the bonds half made, tried tops in 64 further arrangements of the spectators, and refined the lowest. DFT tried 3 of its lowest paths, and a lower one may exist. Moves between sites, of the spectators too, are taken to be faster than the step.", "known_errors": ["Against 15 barriers of small molecules on Ru, Rh, Ir and NiAl, derived from measurements (three are those of functionals that match molecular beams, one of them RPBE), the mean absolute error was 0.41 eV (46% of the mean size) in rev-vdW-DF2, 0.50 (55%) in r²SCAN+rVV10, 0.35 (39%) in optB88-vdW and 0.16 (18%) in RPBE. On average rev-vdW-DF2 put the 7 from the gas 0.56 eV (77%) too low, the 5 splittings on the surface 0.29 eV (31%) too low and the 3 recombinations 0.28 eV (22%) too high. In rev-vdW-DF2, 29 differences between them of over 0.2 eV (0.87 on average) were 58% off, and 86% had the right sign. So rev-vdW-DF2 missed our pass mark (0.2 eV and 25%, with differences under 50% off and 85% right in sign). RPBE met it. Trends between faces are barely tested. No measured case had a halogen, a precursor or a large ligand, or was on Mo or a silicide.", "That check is of clean faces. Among spectators only two values were checked, water's binding among O on Ru and CO's barrier to burning among O on Rh (with 0.44 of a layer, against the measured 0.5), and the mean absolute error was 0.18 eV (20% of the mean size) in rev-vdW-DF2, 0.33 (37%) in r²SCAN+rVV10, 0.18 (21%) in optB88-vdW and 0.27 (30%) in RPBE. These are too few for a pass.", "A lower arrangement may exist. A fragment that is no step's reactant has seldom had such a start.", "Of 161 random states and tops on covered faces, a search twice as long from another seed found one lower by over 0.1 eV for 29 (18%), by 1.12 eV at most, and only a higher one for 25. It found one for 1 of the 2 that had none.", "In 14 random cases with no spin in the narrower cells, VASP's r²SCAN+rVV10 gave the saddles' heights over their two ends within 0.008 eV of this program's on average (1.0% of their mean size), and 0.04 eV at worst."], "outcome": "The top is a saddle that was converged on DFT's forces, with a negative curvature along its mode. DFT relaxations from its two sides gave the structures before and after it. Those could stop at 0.05 eV/Å, so either may be a shelf and no true minimum.", "top_above_the_reactants_eV": {"covered": {"rev-vdW-DF2": 1.12, "r²SCAN+rVV10": 1.17, "optB88-vdW": 1.11, "RPBE": 1.06, "range": "0.11 eV, 10% of their mean size (0.06 eV without RPBE)"}, "clean": {"rev-vdW-DF2": 1.32, "r²SCAN+rVV10": 1.41, "optB88-vdW": 1.33, "RPBE": 1.38}}, "top_above_the_free_molecule_eV": {"covered": {"rev-vdW-DF2": 0.33, "r²SCAN+rVV10": 0.24, "optB88-vdW": 0.41, "RPBE": 1.26, "range": "1.02 eV, 182% of their mean size (0.17 eV without RPBE)", "signs": "agree"}, "clean": {"rev-vdW-DF2": 0.01, "r²SCAN+rVV10": -0.07, "optB88-vdW": 0.05, "RPBE": 0.64}}, "top_above_the_products_eV": {"covered": {"rev-vdW-DF2": 1.08, "r²SCAN+rVV10": 1.26, "optB88-vdW": 1.1, "RPBE": 0.98, "range": "0.28 eV, 25% of their mean size (0.18 eV without RPBE)"}, "clean": {"rev-vdW-DF2": 1.02, "r²SCAN+rVV10": 1.16, "optB88-vdW": 1.0, "RPBE": 0.94}}, "reaction_energy_eV": {"covered": {"rev-vdW-DF2": 0.04, "r²SCAN+rVV10": -0.09, "optB88-vdW": 0.01, "RPBE": 0.08, "range": "0.17 eV, of values near zero (0.13 eV without RPBE)", "signs": "differ"}, "clean": {"rev-vdW-DF2": 0.3, "r²SCAN+rVV10": 0.25, "optB88-vdW": 0.33, "RPBE": 0.44}}, "rise_of_the_top_from_the_clean_face_eV": {"rev-vdW-DF2": 0.31, "r²SCAN+rVV10": 0.31, "optB88-vdW": 0.35, "RPBE": 0.61, "range": "0.30 eV, 76% of their mean size (0.04 eV without RPBE)", "signs": "agree"}, "rates": {"about": "By transition-state theory, at kT/h over the highest in free energy of the top and the two sides, with no tunnelling, diffusion or count of equivalent paths. Where two fragments meet, a constant is per site, and is to be multiplied by both coverages. The adsorbate's atoms vibrate harmonically on a rigid slab, with imaginary modes and those under 50 cm⁻¹ raised to that, which understates the entropy of what is loosely bound. They leave out the layer's own vibrations and the entropy of its arrangements.", "°C": [200, 300, 400], "forward": {"rev-vdW-DF2_zero_point_change_to_the_top_eV": -0.22, "rev-vdW-DF2_prefactor_over_the_top_at_300_°C_per_s": "1.4e+12", "log10_rate_constant_per_s": {"rev-vdW-DF2": [2.5, 4.3, 5.5], "r²SCAN+rVV10": [2.0, 3.8, 5.1], "optB88-vdW": [2.7, 4.4, 5.6], "RPBE": [3.2, 4.8, 5.9], "range": [1.2, 1.0, 0.8], "range_without_RPBE": [0.7, 0.6, 0.5]}}, "backward": {"rev-vdW-DF2_zero_point_change_to_the_top_eV": -0.11, "rev-vdW-DF2_prefactor_over_the_top_at_300_°C_per_s": "1.5e+13", "log10_rate_constant_per_s": {"rev-vdW-DF2": [2.7, 4.6, 5.9], "r²SCAN+rVV10": [0.8, 3.0, 4.6], "optB88-vdW": [2.5, 4.5, 5.8], "RPBE": [3.7, 5.5, 6.7], "range": [2.9, 2.5, 2.1], "range_without_RPBE": [1.9, 1.6, 1.3]}}, "from_the_gas": {"about": "Of an ideal gas that is trapped at every collision, and then either leaves or takes this step, on 15 sites a nm². It assumes a free way to where the path begins, which may be a ready hole in the layer, so the real chance may be orders of magnitude lower.", "collisions_per_site_and_s_at_10_Pa": [20000.0, 18000.0, 16000.0], "log10_chance_per_collision_if_the_way_in_is_free": {"rev-vdW-DF2": [-5.6, -5.2, -4.8], "r²SCAN+rVV10": [-4.7, -4.4, -4.1], "optB88-vdW": [-6.5, -5.9, -5.4], "RPBE": [-15.5, -13.3, -11.8], "range": [10.8, 8.9, 7.7], "range_without_RPBE": [1.8, 1.5, 1.3]}}}, "in_rev-vdW-DF2": {"apart": {"NH3*": "N to 1 Ir", "H*": "H to 1 Ir", "NH2*": "N to 2 Ir"}, "along_the_path": {"before": {"eV_against_the_top_on_the_structures_mesh": -1.12, "parting_N1–H3_Å": 1.02, "bonded": "N to 1 Ir"}, "top": {"eV_against_the_top_on_the_structures_mesh": 0.0, "parting_N1–H3_Å": 1.59, "bonded": "N to 1 Ir; H to 1 Ir"}, "after": {"eV_against_the_top_on_the_structures_mesh": -0.44, "parting_N1–H3_Å": 2.7, "bonded": "N to 1 Ir; H to 1 Ir"}}, "at_the_top": {"bonds_to_the_slab_Å": {"N1–Ir(s)": [2.06], "H3–Ir(s)": [1.73]}, "own_bonds_Å": {"N1–H2": 1.02, "N1–H4": 1.02}, "bader_charge_e": -0.13, "bader_charges_e": {"N1": -0.96, "H2": 0.35, "H3": 0.14, "H4": 0.34}, "work_function_eV": {"the_layer_alone": 4.14, "with_it": 4.07}, "wavenumbers_cm-1": "900i 194 287 323 451 619 741 806 1175 1446 3332 3452", "to_the_nearest_spectators_Å": ["H2–H(l) 1.91", "H4–H(l) 2.39", "H2–H(l) 2.53"], "structure_Å": "N1 0.00 0.00 1.87; H2 0.84 0.21 2.41; H3 -0.76 1.29 1.33; H4 -0.54 -0.74 2.33; Ir(s) 0.31 -0.31 -0.15; Ir(s) -1.05 2.06 -0.19; H(l) 1.95 1.77 2.47; H(l) -2.90 -0.64 2.05; H(l) 2.09 -1.99 2.41"}}, "notes": ["In RPBE the reactant lies above the free molecule at this structure, so barriers and rates from that state mean little there."], "run_times": ["a search for a fragment's layers with the learned potential PET-MAD (152 atoms): 3,305 s on 16 vCPUs (AMD EPYC).", "anneals by molecular dynamics, and relaxations with a learned potential, and not DFT (120 atoms): 92 s on one shared H100.", "relaxations with a learned potential, and not DFT (120 atoms): 2 s on one shared H100.", "rev-vdW-DF2 relaxation of a slab in our DFT code, 4 runs (120 atoms): 122 to 184 s each on 16 vCPUs (AMD EPYC).", "rev-vdW-DF2 single point on a slab in our DFT code, with a search for lower electronic states, 4 runs (120 to 124 atoms): 62 to 718 s each on 16 vCPUs (AMD EPYC).", "a search for a fragment's poses with the learned potential PET-MAD (100 atoms): 77 s on 16 vCPUs (AMD EPYC).", "a search for a step's saddles with the learned potential PET-MAD, 2 runs (100 to 124 atoms): 969 to 1,101 s each on 16 vCPUs (AMD EPYC).", "a search for a fragment's poses among spectators with the learned potential PET-MAD (124 atoms): 557 s on 16 vCPUs (AMD EPYC).", "rev-vdW-DF2 search for a saddle and its ends in our DFT code, with the learned potential PET-MAD choosing the steps (124 atoms): 2,862 s on 16 vCPUs (Intel Xeon).", "r²SCAN+rVV10 single point on a slab in our DFT code, with a search for lower electronic states, 2 runs (120 to 124 atoms): 321 to 332 s each on 16 vCPUs (AMD EPYC, Intel Xeon).", "optB88-vdW single point on a slab in our DFT code, with a search for lower electronic states, 2 runs (120 to 124 atoms): 68 to 81 s each on 16 vCPUs (AMD EPYC).", "RPBE single point on a slab in our DFT code, with a search for lower electronic states, 2 runs (120 to 124 atoms): 88 to 95 s each on 16 vCPUs (AMD EPYC, Intel Xeon).", "rev-vdW-DF2 force constants of an adsorbate by finite differences in our DFT code (124 atoms): 548 s on 16 vCPUs (AMD EPYC)."]}